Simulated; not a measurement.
{"formula": "Ba2YAg5S6", "space_group": "C2/m", "property": "Bader charges", "method": {"name": "r²SCAN, with Bader's analysis of the density", "program": "our DFT code", "known_error": "In our tests on over 100 crystals, our DFT code's and VASP's mean charges of an element differed by 0.01 e in the median, and by about 0.3 e at most, in perchlorates, where our DFT code's match a calculation with all the electrons."}, "notes": ["Sites are numbered by element in the order of the structure's list, and are given only where an element's atoms differ by 0.05 e or more.", "A Bader charge is not an oxidation state: in a salt it's usually smaller, and in an alloy it also counts how the atoms share the space.", "Our own script averages the atoms' charges, and gives any maximum of the density on a bond between two like atoms of a non-metal or metalloid to those atoms.", "The remaining notes are on the crystal's structure and ground state.", "r²SCAN puts Cu's and Ag's filled d levels too high, so such a compound's gap is typically 0.6 to 1.1 eV too narrow, and can close."], "values": {"mean_charges_e": {"Ag": 0.34, "Ba": 1.49, "Y": 2.04, "S": -1.12}, "charges_of_unlike_sites_e": {"Ag1": 0.29, "Ag2": 0.32, "Ag3": 0.39, "S1": -1.33, "S2": -0.92, "S3": -1.11}, "mean_basin_volumes_Å3": {"Ag": 20.0, "Ba": 26.0, "Y": 14.8, "S": 26.5}}, "structure": {"cell": {"a": 13.945, "b": 4.183, "c": 11.222, "beta": 95.14}, "sites": [["Ag", "2a", 0, 0, 0], ["Ag", "4i", 0.0185, 0, 0.2521], ["Ag", "4i", 0.3558, 0, 0.0421], ["Ba", "4i", 0.2537, 0, 0.7036], ["Y", "2d", 0, 0.5, 0.5], ["S", "4i", 0.1253, 0, 0.4527], ["S", "4i", 0.1586, 0, 0.1007], ["S", "4i", 0.4126, 0, 0.2674]], "relaxed_in": "r²SCAN", "starting_structure": "a calculated one from the Materials Project"}, "ground_state": {"method": "r²SCAN", "program": "our DFT code", "energy_above_hull_meV_per_atom": 0, "magnetic_order": "none"}, "run_times": {"this_property": ["Our DFT code, r²SCAN single point with Bader charges (14 atoms, 144 k-points): 16 s on 16 vCPUs (Intel Xeon)."]}}